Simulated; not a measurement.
{"material": "TiAl(101) on NiGe(210) (MnP structure)", "family": "metal films on ceramics with which they would react", "design": {"metal": "TiAl(101)", "substrate": "NiGe(210)"}, "interface": "TiAl(101) on NiGe(210) (MnP structure)", "metal_structure": "L1₀", "model": "A clean film on a clean face, at 0 K. It is strained to a common cell with at least six of its atoms to a layer, and never to a smaller one or a multiple of that, even where the two lattices match, so it usually meets the face at many different sites. The work of adhesion is the work to part them, or twice the metal's surface energy if that is less. The contact angle follows from it by the Young–Dupré equation.", "method": "r²SCAN+rVV10 with PAW at 450 eV, in the DFT code. The learned potential PET-MAD searched for the face's reconstruction and the film's placing, and DFT relaxed the lowest that it found, with the ceramic's lower half held and the film's outer layers rigid. There is no dipole correction. Each material's crystal and surface energy, and an insulator's band edges, were calculated once beforehand, and aren't among this design's timed runs.", "check_against_measurements": {"summary": "This method failed its check. On 45 pairs that would react, changes in the work of adhesion were 1.3 J/m² from those of liquid drops, mostly read at second hand, where 0.45 was allowed and predicting none gives 0.94. Under half of the large changes had the right sign. The drops' works were divided by 0.78, for temperature. A real drop lies on the products of its reaction, while this film lies on the unreacted crystal. The angle was not scored, and the height and any barrier are unchecked.", "properties": {}}, "warnings": ["The film is perfectly ordered, and none of its elements is let gather at a face. Its contact angle is only formal."], "work_of_adhesion_J_per_m2": 2.84, "work_to_part_J_per_m2": 2.84, "work_to_part_before_sides_relax_J_per_m2": 3.5, "work_to_part_by_PET_MAD_J_per_m2": 2.41, "given_back_as_sides_relax_J_per_m2": {"film": 0.13, "ceramic": 0.53}, "contact_angle_degrees": 67, "metal_surface_energy_J_per_m2": 2.05, "ceramic_surface_energy_mean_of_both_faces_J_per_m2": 1.72, "first_layer_above_highest_ceramic_atom_angstrom": 1.86, "first_layer_to_nearest_ceramic_atom": {"Al–Ge": {"least_angstrom": 2.52, "mean_angstrom": 2.78, "film_atoms": 7, "film_atoms_near_the_least": 5, "near_means_within_angstrom": 0.35}, "Al–Ni": {"least_angstrom": 2.41, "mean_angstrom": 2.72, "film_atoms": 7, "film_atoms_near_the_least": 5, "near_means_within_angstrom": 0.35}, "Ti–Ge": {"least_angstrom": 2.41, "mean_angstrom": 2.65, "film_atoms": 7, "film_atoms_near_the_least": 5, "near_means_within_angstrom": 0.35}, "Ti–Ni": {"least_angstrom": 2.44, "mean_angstrom": 2.65, "film_atoms": 7, "film_atoms_near_the_least": 5, "near_means_within_angstrom": 0.35}}, "in_the_top_angstrom_of_a_cell_of_the_bare_face": "2 Ge and 2 Ni", "area_angstrom2": 100.3, "film_principal_strains": [0.0675, -0.0302], "angle_as_laid_between_film_shortest_in_plane_bond_and_face_shortest_repeat_degrees": 56.3, "k_mesh": [5, 2, 1], "crystals": ["NiGe is indexed in Pnma, with a = 5.301 Å, b = 3.433 Å, c = 5.782 Å, as DFT relaxed it. It started from the Crystallography Open Database's entry 9008935, which PET-MAD relaxed first.", "TiAl is indexed in P4/mmm, with a = 2.806 Å, c = 4.057 Å, as DFT relaxed it. It started from the Materials Project's entry mp-1953, which PET-MAD relaxed first."], "structure_relaxed_by_PET_MAD": {"cell_angstrom": [[0.0, 5.782, 0.0], [-17.349, 0.0, 0.0], [0.0, 0.0, 27.402]], "elements": ["Ge", "Ge", "Ge", "Ge", "Ni", "Ni", "Ni", "Ni", "Ni", "Ni", "Ni", "Ni", "Ge", "Ge", "Ge", "Ge", "Ge", "Ge", "Ge", "Ge", "Ni", "Ni", "Ni", "Ni", "Ni", "Ni", "Ni", "Ni", "Ge", "Ge", "Ge", "Ge", "Ge", "Ge", "Ge", "Ge", "Ni", "Ni", "Ni", "Ni", "Ni", "Ni", "Ni", "Ni", "Ge", "Ge", "Ge", "Ge", "Ge", "Ge", "Ge", "Ge", "Ni", "Ni", "Ni", "Ni", "Ni", "Ni", "Ni", "Ni", "Ge", "Ge", "Ge", "Ge", "Ti", "Ti", "Ti", "Ti", "Ti", "Ti", "Ti", "Al", "Al", "Al", "Al", "Al", "Al", "Al", "Ti", "Ti", "Ti", "Ti", "Ti", "Ti", "Ti", "Al", "Al", "Al", "Al", "Al", "Al", "Al", "Ti", "Ti", "Ti", "Ti", "Ti", "Ti", "Ti", "Al", "Al", "Al", "Al", "Al", "Al", "Al", "Ti", "Ti", "Ti", "Ti", "Ti", "Ti", "Ti", "Al", "Al", "Al", "Al", "Al", "Al", "Al"], "positions_angstrom": [[-2.735, 2.131, 5.501], [-11.41, 2.131, 5.501], [-7.071, 0.762, 5.5], [-15.746, 0.762, 5.5], [-4.778, 1.052, 5.89], [-13.452, 1.052, 5.89], [-0.441, 1.838, 5.889], [-9.115, 1.838, 5.889], [-6.066, 4.835, 6.836], [-14.74, 4.835, 6.836], [-1.729, 3.838, 6.836], [-10.403, 3.838, 6.836], [-8.047, 3.65, 6.747], [-16.721, 3.65, 6.747], [-3.71, 5.022, 6.747], [-12.384, 5.022, 6.747], [-5.585, 2.498, 7.448], [-14.259, 2.498, 7.448], [-1.247, 0.392, 7.448], [-9.921, 0.392, 7.448], [-7.528, 1.122, 7.849], [-16.203, 1.122, 7.849], [-3.192, 1.768, 7.849], [-11.866, 1.768, 7.849], [-0.14, 4.674, 8.862], [-8.815, 4.674, 8.862], [-4.478, 3.999, 8.862], [-13.152, 3.999, 8.862], [-2.131, 3.388, 9.092], [-10.806, 3.388, 9.092], [-6.468, 5.285, 9.092], [-15.143, 5.285, 9.092], [-8.223, 2.433, 9.565], [-16.907, 2.431, 9.673], [-3.866, 0.479, 9.666], [-12.593, 0.472, 9.611], [-1.547, 1.163, 9.906], [-10.236, 1.108, 9.751], [-5.846, 1.728, 9.879], [-14.592, 1.78, 9.828], [-2.784, 4.627, 10.893], [-11.562, 4.612, 10.895], [-7.228, 4.019, 10.91], [-15.831, 4.093, 10.915], [-4.871, 3.437, 11.134], [-13.566, 3.346, 11.218], [-0.52, 5.38, 11.277], [-9.228, 5.283, 11.143], [-2.404, 2.321, 11.974], [-11.063, 2.276, 11.808], [-6.666, 0.536, 11.97], [-15.42, 0.757, 11.995], [-4.631, 1.714, 12.716], [-13.07, 1.126, 11.893], [-8.783, 1.682, 11.726], [-17.559, 1.654, 12.644], [-5.842, 4.356, 13.039], [-14.154, 4.818, 12.981], [-1.474, 4.169, 13.093], [-9.942, 3.932, 12.932], [-7.739, 3.063, 13.08], [-16.344, 3.691, 13.107], [-3.653, 5.368, 12.907], [-11.802, 5.351, 13.053], [-20.164, 7.337, 14.762], [-17.728, 8.877, 15.139], [-22.636, 5.77, 15.012], [-27.596, 8.19, 14.901], [-25.135, 9.911, 15.254], [-30.155, 6.496, 15.043], [-32.576, 4.767, 15.205], [-17.71, 6.005, 14.789], [-32.617, 7.662, 14.915], [-20.128, 10.216, 15.133], [-25.109, 6.988, 15.046], [-22.62, 8.645, 14.898], [-27.559, 5.308, 15.037], [-30.145, 9.355, 14.899], [-18.482, 10.422, 17.338], [-33.418, 6.304, 17.259], [-20.966, 8.768, 17.238], [-25.936, 5.516, 17.362], [-23.458, 7.195, 17.269], [-28.425, 9.612, 17.249], [-30.937, 7.961, 17.254], [-18.568, 7.481, 17.284], [-33.404, 9.152, 17.362], [-20.962, 5.915, 17.272], [-25.989, 8.366, 17.314], [-23.393, 10.08, 17.329], [-28.436, 6.743, 17.269], [-30.883, 5.07, 17.327], [-19.309, 6.066, 19.594], [-34.18, 7.718, 19.594], [-21.787, 10.196, 19.594], [-26.744, 6.892, 19.594], [-24.266, 8.544, 19.594], [-29.223, 5.24, 19.594], [-31.701, 9.37, 19.594], [-19.309, 8.957, 19.594], [-34.18, 10.608, 19.594], [-21.787, 7.305, 19.594], [-26.744, 9.782, 19.594], [-24.266, 5.653, 19.594], [-29.223, 8.131, 19.594], [-31.701, 6.479, 19.594], [-20.111, 7.402, 21.902], [-17.633, 9.054, 21.902], [-22.59, 5.75, 21.902], [-27.546, 8.228, 21.902], [-25.068, 9.88, 21.902], [-30.025, 6.576, 21.902], [-32.503, 10.706, 21.902], [-17.633, 6.163, 21.902], [-32.503, 7.815, 21.902], [-20.111, 10.293, 21.902], [-25.068, 6.989, 21.902], [-22.589, 8.641, 21.902], [-27.546, 5.337, 21.902], [-30.025, 9.467, 21.902]]}, "structure_relaxed_by_DFT": {"cell_angstrom": [[0.0, 5.782, 0.0], [-17.349, 0.0, 0.0], [0.0, 0.0, 27.402]], "elements": ["Ge", "Ge", "Ge", "Ge", "Ni", "Ni", "Ni", "Ni", "Ni", "Ni", "Ni", "Ni", "Ge", "Ge", "Ge", "Ge", "Ge", "Ge", "Ge", "Ge", "Ni", "Ni", "Ni", "Ni", "Ni", "Ni", "Ni", "Ni", "Ge", "Ge", "Ge", "Ge", "Ge", "Ge", "Ge", "Ge", "Ni", "Ni", "Ni", "Ni", "Ni", "Ni", "Ni", "Ni", "Ge", "Ge", "Ge", "Ge", "Ge", "Ge", "Ge", "Ge", "Ni", "Ni", "Ni", "Ni", "Ni", "Ni", "Ni", "Ni", "Ge", "Ge", "Ge", "Ge", "Ti", "Ti", "Ti", "Ti", "Ti", "Ti", "Ti", "Al", "Al", "Al", "Al", "Al", "Al", "Al", "Ti", "Ti", "Ti", "Ti", "Ti", "Ti", "Ti", "Al", "Al", "Al", "Al", "Al", "Al", "Al", "Ti", "Ti", "Ti", "Ti", "Ti", "Ti", "Ti", "Al", "Al", "Al", "Al", "Al", "Al", "Al", "Ti", "Ti", "Ti", "Ti", "Ti", "Ti", "Ti", "Al", "Al", "Al", "Al", "Al", "Al", "Al"], "positions_angstrom": [[-2.735, 2.131, 5.501], [-11.41, 2.131, 5.501], [-7.071, 0.762, 5.5], [-15.746, 0.762, 5.5], [-4.778, 1.052, 5.89], [-13.452, 1.052, 5.89], [-0.441, 1.838, 5.889], [-9.115, 1.838, 5.889], [-6.066, 4.835, 6.836], [-14.74, 4.835, 6.836], [-1.729, 3.838, 6.836], [-10.403, 3.838, 6.836], [-8.047, 3.65, 6.747], [-16.721, 3.65, 6.747], [-3.71, 5.022, 6.747], [-12.384, 5.022, 6.747], [-5.585, 2.498, 7.448], [-14.259, 2.498, 7.448], [-1.247, 0.392, 7.448], [-9.921, 0.392, 7.448], [-7.528, 1.122, 7.849], [-16.203, 1.122, 7.849], [-3.192, 1.768, 7.849], [-11.866, 1.768, 7.849], [-0.14, 4.674, 8.862], [-8.815, 4.674, 8.862], [-4.478, 3.999, 8.862], [-13.152, 3.999, 8.862], [-2.131, 3.388, 9.092], [-10.806, 3.388, 9.092], [-6.468, 5.285, 9.092], [-15.143, 5.285, 9.092], [-8.255, 2.431, 9.546], [-16.926, 2.453, 9.622], [-3.892, 0.493, 9.667], [-12.621, 0.467, 9.561], [-1.548, 1.141, 9.851], [-10.263, 1.091, 9.76], [-5.86, 1.756, 9.871], [-14.609, 1.803, 9.814], [-2.796, 4.631, 10.868], [-11.563, 4.645, 10.865], [-7.241, 4.011, 10.896], [-15.82, 4.081, 10.903], [-4.878, 3.454, 11.138], [-13.539, 3.344, 11.218], [-0.518, 5.403, 11.259], [-9.208, 5.294, 11.148], [-2.37, 2.333, 11.927], [-11.107, 2.287, 11.824], [-6.692, 0.552, 11.975], [-15.434, 0.731, 11.888], [-4.59, 1.683, 12.648], [-13.09, 1.094, 11.821], [-8.815, 1.703, 11.713], [-17.515, 1.652, 12.686], [-5.88, 4.366, 13.031], [-14.171, 4.855, 12.973], [-1.47, 4.187, 13.054], [-9.955, 3.931, 12.897], [-7.768, 3.055, 13.064], [-16.359, 3.71, 13.084], [-3.668, 5.349, 12.881], [-11.794, 5.374, 13.017], [-20.154, 7.346, 14.71], [-17.753, 8.862, 15.089], [-22.602, 5.786, 14.952], [-27.588, 8.188, 14.854], [-25.119, 9.929, 15.21], [-30.142, 6.485, 14.982], [-32.566, 4.682, 15.175], [-17.704, 5.99, 14.782], [-32.675, 7.573, 14.81], [-20.121, 10.212, 15.075], [-25.101, 6.993, 14.98], [-22.612, 8.651, 14.822], [-27.558, 5.31, 14.979], [-30.12, 9.342, 14.809], [-18.492, 10.39, 17.285], [-33.424, 6.273, 17.185], [-20.966, 8.759, 17.166], [-25.947, 5.518, 17.285], [-23.46, 7.19, 17.193], [-28.434, 9.608, 17.181], [-30.952, 7.971, 17.153], [-18.572, 7.443, 17.216], [-33.429, 9.112, 17.298], [-20.955, 5.896, 17.205], [-25.986, 8.354, 17.246], [-23.384, 10.076, 17.251], [-28.44, 6.734, 17.195], [-30.878, 5.07, 17.259], [-19.308, 6.053, 19.504], [-34.178, 7.705, 19.504], [-21.786, 10.183, 19.504], [-26.743, 6.879, 19.504], [-24.264, 8.531, 19.504], [-29.221, 5.227, 19.504], [-31.7, 9.357, 19.504], [-19.308, 8.944, 19.504], [-34.178, 10.596, 19.504], [-21.786, 7.292, 19.504], [-26.743, 9.77, 19.504], [-24.264, 5.64, 19.504], [-29.221, 8.118, 19.504], [-31.7, 6.466, 19.504], [-20.11, 7.39, 21.812], [-17.631, 9.042, 21.812], [-22.588, 5.738, 21.812], [-27.545, 8.216, 21.812], [-25.066, 9.868, 21.812], [-30.023, 6.564, 21.812], [-32.502, 10.694, 21.812], [-17.631, 6.151, 21.812], [-32.502, 7.803, 21.812], [-20.11, 10.281, 21.812], [-25.066, 6.977, 21.812], [-22.588, 8.629, 21.812], [-27.545, 5.325, 21.812], [-30.023, 9.455, 21.812]]}, "notes_on_the_results": {"warnings": ["By PET-MAD's energies of known phases, these two would react, by 0.32 eV an atom. This is their contact before any new phase has grown."]}, "run_times": ["search of a film's placings with PET-MAD (120 atoms): 63 s on 16 vCPUs (Intel Xeon).", "r²SCAN+rVV10 relaxation of a slab, 5 runs (56 to 120 atoms): 36 to 1,502 s each on 16 vCPUs (AMD EPYC)."]}